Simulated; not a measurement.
{"formula": "Cu5Al2Si", "space_group": "I4/mmm", "property": "optical response and colour of a metal", "method": {"name": "r²SCAN", "program": "dft", "known_error": "In our tests on 21 metals, its reflectance near 633 nm missed the measured one by 4 percentage points in the median, but by 19 to 28 in copper, TiN and AuAl₂, and in an earlier test by 38 in VN."}, "notes": ["The spectrum is that of independent particles, without local fields or spin–orbit coupling. The free electrons' damping isn't calculated, but taken as 0.1 eV. The transitions between bands are smeared by 0.1 eV, and their lifetimes, which would smooth peaks and dips, are left out.", "A reflectance is a flat surface's at normal incidence, and the colour is that of its mirror reflection in daylight. They and ε are means over polarisations. The film is free-standing and has that mean ε, and the sunlight is AM1.5G. The sphere is far smaller than the wavelength, and a value for a range is a mean over photon energy.", "r²SCAN puts the filled d bands of Cu too high, so any transitions from them begin too low, in a true metal by some tenths of an eV.", "The lowest plasmon is taken as the first energy at which ε₁ rises through zero with an ε₂ under 2, or under 5 if that zero is sharp. The strongest peak of energy loss can lie far higher. Over 8 eV ε₁ often grazes zero, so the plasmon can be many eV wide, and another zero could have counted. Its energy hasn't been tested against measurement."], "values": {"unscreened_plasma_energy_of_free_electrons_eV": 7.49, "least_unscreened_plasma_energy_over_polarisations_eV": 7.28, "polarisation_of_plasmon_and_onset": "none, as they are those of the mean ε", "lowest_plasmon_eV": 17.39, "interband_onset_eV": null, "reflectance_percent": {"450 nm": 55, "550 nm": 70, "633 nm": 75, "650 nm": 75}, "permittivity_at_633_nm": {"ε1": -20, "ε2": 19}, "interband_ε2": {"0.5 eV": 41, "0.75 eV": 35, "1 eV": 38, "1.25 eV": 34, "1.5 eV": 30, "2 eV": 17, "3 eV": 13, "5 eV": 7.6}, "plasmonic_quality_−ε1/ε2_at_633_nm": 1.1, "colour_CIELAB": {"L*": 87, "a*": 0, "b*": 12, "C*": 12}, "sunlight_absorbed_by_an_opaque_piece_percent": 27, "daylight_through_a_10_nm_film_percent": 26, "width_of_hyperbolic_range_eV": 0.0, "absorption_of_a_small_sphere_in_water_um2_per_um3": {"400 to 700 nm": 17, "700 to 1350 nm": 3.1}, "mean_interband_ε2_from_800_to_2500_nm": 35}, "structure": {"cell": {"a": 3.812, "c": 13.622}, "sites": [["Cu", "2a", 0, 0, 0], ["Cu", "8g", 0, 0.5, 0.1219], ["Al", "4e", 0, 0, 0.2481], ["Si", "2b", 0, 0, 0.5]], "relaxed_in": "r²SCAN", "starting_structure": "a calculated one from the Alexandria database"}, "ground_state": {"method": "r²SCAN", "program": "dft", "energy_above_hull_meV_per_atom": 105, "magnetic_order": "none"}, "notes_on_the_results": {"notes": ["The free electrons' plasma energy is 7.49 eV (7.3 across c and 7.9 along c). With the transitions between bands, the lowest plasmon lies at 17.39 eV, where the mean ε₁ rises through zero and ε₂, with the free electrons' part, is 0.55.", "The mean ε₂ of the transitions between bands is already over 1 at 0.3 eV, the lowest energy that is looked at, so no onset is given. A clear window, in which it stays under 1 just above the plasmon, is looked for only where the plasmon lies under 5 eV.", "At 633 nm, depending on the polarisation, it reflects 73% across c and 81% along c, a contrast of 8 points.", "The absorption of a small sphere of it in water has no strong, clear peak between 0.5 and 5 eV, but rises to 68 μm² per μm³ by 5 eV. The sphere's plasmon needs ε₁ near −3.5 and a small ε₂."]}, "run_times": {"this_property": ["r²SCAN single point with independent-particle optics (8 atoms, 576 k-points, 87 bands, k·p interpolation between the k-points): 79 s on 4 vCPUs (Intel Xeon)."]}}